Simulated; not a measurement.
{"material": "amorphous SiO₂/largely crystalline HfO₂ with an oxide layer of 50% Lu and 50% Yb", "family": "dipole layers between amorphous silica and largely crystalline hafnia", "design": {"dopant": "Lu", "codopant": "Yb", "share": 50}, "added_cations_1e14_per_cm2": {"Lu": 3.63, "Yb": 3.63}, "method": "Learned potentials made this structure. NEP89 quenched the two films, and PET-MAD relaxed them, and then, with every mass set to 25 u, melted the middle of the stack at 5000 K, held it at 3200 K for 4.5 ps, cooled it to 1400 K in 9 ps and then to 100 K, and relaxed it. r²SCAN in VASP at 420 eV (PAW, Γ point, dipole correction) then relaxed it for up to 12 steps, towards 0.12 eV/Å. Atoms tagged 0 stayed where the potentials put them, and those tagged 2 moved as one body. A threshold shift is the vacuum step of a blank, which is the same stack with a layer of HfO₂, less this stack's. The learned potential is poor for open 4f shells, so it melted Lu in place of Yb, and only the DFT relaxation tells the two apart. There Yb is trivalent, with its 4f electrons held in the core, so their levels are left out of the gap. Our DFT code has no PAW file of Eu, Gd or Yb with 4f in the core, so VASP calculated these cells. The undoped ones are our DFT code's.", "check_against_measurements": "This method missed its check: for six elements, differences between mean shifts were 0.32 V off, where 0.25 was allowed and predicting no change gives 0.44. That supports a large change's direction, and not its size. The other quantities are unchecked. No measured shift was compared for Lu. No measured shift was compared for Yb.", "limits": "There is no silicon channel, gate metal or fixed charge, and the layer was put at the interface by hand. The potentials have no explicit long-range electrostatics. PET-MAD's energies favour large dipoles more than r²SCAN's do, so it probably exaggerates differences between layers. The slab's free faces can set its gap. The melt's height is fixed by an assumed volume for each oxide, which the added thickness mostly repeats.", "note": "This is one small glass. Its step scatters from glass to glass by 0.6 to 1.2 V, depending on the layer, so only the mean of many is a prediction. A state's shares are of its weight inside VASP's PAW spheres, and another division would give other shares.", "zero_of_the_shifts": "The blank only adds HfO₂ to HfO₂, which should shift nothing, yet its vacuum step lies 0.26 ± 0.05 V from that of the stack with no layer, for an unknown cause. So the zero of these shifts is unsure by about that much, and those from the blank were mostly more negative than the measured ones.", "threshold_shift_of_all_cells_V": {"mean": -0.288, "standard_error": 0.083, "cells": 128, "mean_from_the_stack_with_no_layer": -0.023}, "r2SCAN": {"vacuum_step_hafnia_less_silica_eV": -1.101, "slab_gap_eV": 4.072, "highest_filled_state_shares": {"Si": 0.0, "O": 0.87, "Hf": 0.02, "Yb": 0.01, "Lu": 0.1}, "lowest_empty_state_shares": {"Si": 0.0, "O": 0.14, "Hf": 0.86, "Yb": 0.0, "Lu": 0.0}, "threshold_shift_V": -0.677, "largest_force_left_eV_per_angstrom": 0.291, "dopants": {"Lu": {"effective_coordination_number": 4.87, "oxygen_bond_angstrom": 2.171, "share_of_its_oxygens_on_Si": 0.61, "share_of_its_oxygens_on_Hf": 0.28}, "Yb": {"effective_coordination_number": 4.93, "oxygen_bond_angstrom": 2.185, "share_of_its_oxygens_on_Si": 0.53, "share_of_its_oxygens_on_Hf": 0.35}}, "Si_O_Si_bridges": 40, "oxygens_on_one_Si": 16, "O_O_bonds": 0}, "structure_from_the_learned_potentials": {"cell_angstrom": [10.5, 10.5, 29.0], "elements": "Si O O Si O O O O O O O O O O Si O O O O Si O Si O Si O O O Si O O Si O Si Si O O O O O Si O O Si Si Si Si Si O O O O O O Si Si O O O Si Si Si Si O O O O O O Si Si O O O O O Hf O O Hf Hf O O O Hf Hf O Hf O Hf O O Hf O O O O O O O O O O Hf Hf O Hf O Hf Hf Hf O O Hf O O O O O O O O Hf O O O O O O Hf O O Hf O Hf Hf O Hf O Hf Hf Hf O O O Yb Lu Yb O Lu O O Lu O O O Yb Yb O O O O O Lu O", "tags": "01100000110010110111111101010010011001101110101111100110110000110000011012222112121222122211122222122121112111112111221112112121122211112221212211111111111111111111", "positions_angstrom": [[5.218, 5.362, 7.926], [1.474, 5.658, 11.7], [7.97, 4.227, 9.379], [4.324, 3.213, 6.037], [1.137, 1.319, 5.852], [6.629, 0.207, 6.055], [0.399, 10.289, 8.007], [4.559, 6.758, 7.367], [2.305, 4.656, 9.412], [1.374, 0.33, 12.356], [2.836, 3.386, 5.395], [2.194, 7.564, 6.583], [1.101, 8.467, 9.79], [7.838, 1.337, 8.172], [1.479, 3.282, 9.243], [9.859, 5.979, 10.086], [4.456, 1.588, 6.166], [9.08, 9.155, 9.736], [3.246, 9.322, 11.144], [8.254, 0.722, 13.431], [5.523, 5.115, 9.488], [2.704, 8.379, 9.958], [3.564, 1.188, 12.275], [2.744, 8.272, 15.026], [0.028, 6.51, 5.434], [8.673, 10.089, 12.258], [10.154, 7.907, 7.588], [10.379, 6.058, 11.673], [5.563, 3.87, 5.161], [4.366, 4.037, 7.459], [1.981, 1.839, 12.01], [4.326, 9.26, 6.214], [7.028, 4.199, 5.862], [9.436, 4.798, 9.048], [10.142, 7.521, 12.268], [3.38, 8.829, 8.579], [7.637, 2.713, 6.071], [3.783, 4.598, 11.646], [1.1, 8.289, 15.171], [1.472, 2.885, 6.131], [6.285, 6.043, 14.425], [7.378, 7.923, 11.496], [7.348, 6.634, 15.58], [0.607, 7.782, 6.264], [2.784, 5.434, 10.73], [0.201, 0.11, 6.385], [7.986, 9.309, 10.956], [6.632, 4.209, 11.678], [1.87, 2.238, 10.437], [4.661, 3.552, 14.046], [9.212, 1.988, 13.537], [1.792, 2.91, 7.723], [9.182, 0.542, 6.074], [6.562, 3.982, 10.085], [6.484, 0.911, 9.104], [9.522, 5.233, 7.484], [6.057, 2.374, 9.86], [1.637, 2.981, 13.057], [10.381, 8.952, 8.82], [7.81, 1.194, 6.57], [5.103, 0.162, 6.607], [3.623, 8.076, 7.153], [10.397, 3.53, 9.353], [6.888, 10.377, 10.282], [5.194, 0.178, 8.215], [0.514, 9.245, 5.55], [6.644, 5.122, 7.158], [0.252, 3.848, 5.658], [9.777, 5.136, 5.897], [2.876, 10.138, 12.464], [9.429, 5.003, 12.492], [8.309, 4.967, 5.175], [5.386, 4.481, 18.252], [5.428, 8.451, 22.015], [5.43, 5.732, 21.83], [1.932, 6.986, 23.412], [1.931, 5.733, 21.83], [5.318, 7.572, 18.287], [8.941, 6.001, 19.768], [5.426, 1.731, 23.404], [6.141, 10.293, 17.868], [3.676, 0.438, 23.768], [1.796, 9.87, 18.296], [7.177, 9.569, 22.301], [0.179, 4.324, 22.318], [1.926, 3.206, 22.022], [3.46, 8.49, 18.322], [7.175, 2.878, 23.838], [8.925, 1.731, 23.406], [8.928, 3.209, 22.025], [0.167, 1.812, 19.788], [3.46, 3.579, 18.326], [7.233, 9.814, 20.165], [7.177, 8.133, 23.834], [1.922, 0.482, 21.817], [8.932, 5.737, 21.836], [8.925, 0.484, 21.817], [1.93, 8.453, 22.014], [3.544, 7.067, 19.877], [0.176, 2.878, 23.839], [5.426, 0.48, 21.816], [8.617, 6.876, 14.546], [3.678, 4.321, 22.31], [2.033, 0.836, 19.593], [0.176, 4.593, 20.221], [5.394, 6.016, 19.703], [3.68, 8.134, 23.833], [1.806, 6.012, 19.816], [7.334, 3.582, 18.272], [0.134, 3.299, 18.242], [9.038, 7.398, 18.188], [3.58, 4.564, 20.135], [5.429, 6.985, 23.413], [7.289, 5.37, 16.611], [3.195, 6.726, 14.78], [3.997, 1.852, 19.387], [7.175, 0.436, 23.773], [3.682, 5.689, 23.785], [3.496, 8.778, 16.361], [8.928, 9.951, 18.054], [9.049, 4.62, 18.324], [3.679, 9.569, 22.297], [7.178, 4.622, 20.145], [1.734, 4.731, 18.276], [7.179, 5.69, 23.791], [1.94, 2.206, 18.08], [8.929, 8.456, 22.023], [0.025, 9.832, 20.183], [8.928, 0.759, 19.67], [5.429, 3.205, 22.019], [0.186, 5.69, 23.794], [1.925, 1.731, 23.405], [0.174, 7.204, 20.086], [5.572, 0.588, 19.664], [7.203, 8.453, 18.305], [1.72, 7.308, 18.012], [0.18, 9.571, 22.299], [0.174, 0.436, 23.774], [8.931, 6.988, 23.419], [0.116, 8.61, 18.598], [7.178, 4.323, 22.316], [8.904, 2.064, 17.878], [3.676, 2.879, 23.834], [0.183, 8.134, 23.832], [1.628, 5.66, 16.271], [10.329, 3.655, 14.141], [5.397, 2.523, 12.477], [3.261, 6.901, 10.28], [7.661, 0.745, 16.576], [3.157, 9.304, 13.781], [7.132, 8.048, 16.324], [9.82, 8.543, 14.053], [1.067, 5.305, 14.342], [7.164, 7.086, 19.873], [6.556, 2.608, 16.626], [5.499, 4.361, 15.787], [7.531, 6.132, 12.639], [3.796, 9.844, 19.974], [8.531, 10.308, 14.803], [7.096, 1.935, 19.601], [3.434, 4.395, 16.411], [6.709, 1.174, 13.306], [2.968, 4.85, 13.605], [0.233, 3.76, 16.285]]}, "structure_after_r2SCAN": {"cell_angstrom": [10.5, 10.5, 29.0], "elements": "Si O O Si O O O O O O O O O O Si O O O O Si O Si O Si O O O Si O O Si O Si Si O O O O O Si O O Si Si Si Si Si O O O O O O Si Si O O O Si Si Si Si O O O O O O Si Si O O O O O Hf O O Hf Hf O O O Hf Hf O Hf O Hf O O Hf O O O O O O O O O O Hf Hf O Hf O Hf Hf Hf O O Hf O O O O O O O O Hf O O O O O O Hf O O Hf O Hf Hf O Hf O Hf Hf Hf O O O Yb Lu Yb O Lu O O Lu O O O Yb Yb O O O O O Lu O", "tags": "01100000110010110111111101010010011001101110101111100110110000110000011012222112121222122211122222122121112111112111221112112121122211112221212211111111111111111111", "positions_angstrom": [[5.218, 5.362, 7.926], [1.353, 5.716, 11.633], [7.945, 4.249, 9.383], [4.324, 3.213, 6.037], [1.137, 1.319, 5.852], [6.629, 0.207, 6.055], [0.399, 10.289, 8.007], [4.559, 6.758, 7.367], [2.243, 4.8, 9.319], [1.188, 0.428, 12.16], [2.836, 3.386, 5.395], [2.194, 7.564, 6.583], [1.092, 8.453, 9.784], [7.838, 1.337, 8.172], [1.459, 3.386, 9.201], [9.781, 6.079, 10.037], [4.456, 1.588, 6.166], [9.07, 9.182, 9.717], [3.186, 9.442, 11.095], [8.093, 0.842, 13.292], [5.499, 5.133, 9.489], [2.696, 8.415, 9.959], [3.387, 1.283, 12.302], [2.472, 8.359, 14.922], [0.028, 6.51, 5.434], [8.518, 10.082, 12.243], [10.154, 7.907, 7.588], [10.267, 6.177, 11.633], [5.563, 3.87, 5.161], [4.366, 4.037, 7.459], [1.83, 1.944, 11.944], [4.326, 9.26, 6.214], [7.028, 4.199, 5.862], [9.401, 4.846, 9.051], [10.083, 7.643, 12.234], [3.38, 8.829, 8.579], [7.637, 2.713, 6.071], [3.627, 4.579, 11.618], [0.825, 8.31, 15.084], [1.472, 2.885, 6.131], [6.004, 6.229, 14.271], [7.277, 7.929, 11.35], [7.048, 6.857, 15.424], [0.607, 7.782, 6.264], [2.69, 5.493, 10.702], [0.201, 0.11, 6.385], [7.926, 9.319, 10.884], [6.539, 4.234, 11.663], [1.9, 2.364, 10.382], [4.483, 3.656, 13.983], [9.067, 2.095, 13.202], [1.792, 2.91, 7.723], [9.182, 0.542, 6.074], [6.537, 3.992, 10.071], [6.465, 0.936, 9.083], [9.522, 5.233, 7.484], [6.028, 2.402, 9.815], [1.435, 3.06, 12.997], [10.381, 8.952, 8.82], [7.81, 1.194, 6.57], [5.103, 0.162, 6.607], [3.623, 8.076, 7.153], [10.378, 3.595, 9.369], [6.849, 10.398, 10.248], [5.194, 0.178, 8.215], [0.514, 9.245, 5.55], [6.644, 5.122, 7.158], [0.252, 3.848, 5.658], [9.777, 5.136, 5.897], [2.683, 10.242, 12.378], [9.254, 5.142, 12.407], [8.309, 4.967, 5.175], [5.074, 4.598, 18.055], [5.115, 8.6, 21.788], [5.116, 5.881, 21.603], [1.618, 7.136, 23.185], [1.617, 5.882, 21.603], [5.009, 7.721, 18.118], [8.628, 6.146, 19.552], [5.113, 1.88, 23.177], [5.827, 10.455, 17.688], [3.363, 0.587, 23.541], [1.48, 9.999, 18.145], [6.864, 9.718, 22.074], [-0.135, 4.473, 22.091], [1.612, 3.355, 21.795], [3.15, 8.625, 18.182], [6.862, 3.028, 23.611], [8.612, 1.88, 23.179], [8.615, 3.359, 21.798], [-0.127, 1.918, 19.572], [3.137, 3.716, 18.11], [6.912, 9.946, 19.955], [6.864, 8.282, 23.607], [1.608, 0.632, 21.59], [8.619, 5.887, 21.609], [8.612, 0.633, 21.59], [1.617, 8.602, 21.787], [3.234, 7.189, 19.686], [-0.137, 3.027, 23.612], [5.113, 0.63, 21.589], [8.345, 7.041, 14.41], [3.365, 4.47, 22.084], [1.747, 0.987, 19.385], [-0.124, 4.726, 20.01], [5.093, 6.156, 19.495], [3.366, 8.284, 23.606], [1.494, 6.137, 19.601], [7.032, 3.679, 18.139], [-0.179, 3.42, 18.052], [8.725, 7.538, 17.989], [3.255, 4.695, 19.916], [5.116, 7.134, 23.186], [6.968, 5.647, 16.508], [2.944, 6.824, 14.663], [3.697, 1.99, 19.153], [6.862, 0.586, 23.546], [3.368, 5.839, 23.558], [3.208, 8.912, 16.241], [8.604, 10.082, 17.854], [8.726, 4.726, 18.158], [3.366, 9.719, 22.07], [6.848, 4.77, 19.945], [1.415, 4.856, 18.062], [6.866, 5.839, 23.564], [1.63, 2.348, 17.881], [8.616, 8.605, 21.796], [-0.336, 9.942, 19.979], [8.628, 0.876, 19.469], [5.115, 3.354, 21.792], [-0.127, 5.84, 23.567], [1.612, 1.88, 23.178], [-0.141, 7.324, 19.868], [5.262, 0.736, 19.465], [6.891, 8.6, 18.12], [1.419, 7.445, 17.842], [-0.133, 9.721, 22.072], [-0.14, 0.586, 23.547], [8.618, 7.137, 23.192], [-0.201, 8.737, 18.404], [6.865, 4.473, 22.089], [8.581, 2.182, 17.724], [3.363, 3.028, 23.607], [-0.13, 8.283, 23.605], [1.308, 5.817, 16.095], [10.096, 3.748, 13.983], [5.192, 2.646, 12.413], [3.265, 6.96, 10.365], [7.338, 0.872, 16.406], [2.851, 9.408, 13.706], [6.825, 8.296, 16.129], [9.575, 8.677, 13.946], [0.837, 5.358, 14.193], [6.859, 7.217, 19.661], [6.307, 2.783, 16.447], [5.248, 4.559, 15.684], [7.321, 6.189, 12.526], [3.491, 9.998, 19.788], [8.394, 10.533, 14.715], [6.783, 2.065, 19.443], [3.12, 4.516, 16.199], [6.542, 1.274, 13.2], [2.757, 4.894, 13.568], [-0.131, 3.871, 16.113]]}, "run_times": ["melt and quench of 2 cells with the learned potential PET-MAD, 64 runs (164 atoms): 2,031 to 5,452 s each on 4 vCPUs (AMD EPYC, Intel Xeon).", "r²SCAN relaxation in VASP, 128 runs (164 atoms): 2,058 to 8,592 s each on 16 vCPUs (AMD EPYC, Intel Xeon).", "HSE06 single point in VASP, 4 runs (164 atoms): 1,301 to 2,022 s each on 16 vCPUs (AMD EPYC, Intel Xeon)."]}